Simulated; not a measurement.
{"formula": "CdIr2F12", "space_group": "C2/c", "property": "electric field gradients and quadrupole couplings", "method": {"name": "r²SCAN", "program": "dft", "known_error": "These runs use the DFT code's usual PAW data, as the ground state did."}, "notes": ["The gradients are for atoms at rest. Vzz is the tensor's principal value of largest size. A coupling is the size of eQVzz/h, for the isotope's tabulated quadrupole moment Q (Stone, IAEA, INDC(NDS)-0833, 2021). A site's number counts its element's sites in the structure's order.", "Spin–orbit coupling is left out, which can move the gradients at and beside Ir. In our tests it moved some heavy elements' by next to nothing, and Bi's in Bi₂Se₃ by over half.", "The gradients are those of the magnetic state, whose order, uneven filling of the orbitals or slight distortion can give a site a gradient or an asymmetry that the structure's symmetry forbids. Where it makes a site's atoms differ, the largest is given. An NQR line leaves out the hyperfine field of that order, which would split it.", "The gradient at Ir depends on how its open d shell is filled, which spin–orbit coupling, left out here, can change. In our tests on four salts of Fe with nearly degenerate d orbitals, the splittings were mostly 1.6 to 3 times too large.", "The remaining notes are on the crystal's structure and ground state.", "The magnetic orders were compared without spin–orbit coupling, which is strong on Ir, and can change which is lowest.", "r²SCAN can choose the wrong magnetic order, or give one to a crystal that really has none."], "caution": "The crystal's structure or ground state is in some doubt; see the notes after the results.", "structure": {"cell": {"a": 11.071, "b": 9.213, "c": 9.454, "beta": 118.81}, "sites": [["Cd", "4e", 0, 0.2389, 0.25], ["Ir", "8f", 0.2504, 0.5002, 0.3526], ["F", "8f", 0.1244, 0.3656, 0.723], ["F", "8f", 0.1275, 0.4369, 0.4285], ["F", "8f", 0.1258, 0.1458, 0.5182], ["F", "8f", 0.1283, 0.0531, 0.2318], ["F", "8f", 0.1538, 0.3525, 0.191], ["F", "8f", 0.1519, 0.1332, 0.9816]], "relaxed_in": "r²SCAN", "starting_structure": "a guess, made by putting other elements into another crystal's structure, and relaxing or resizing it with learned potentials"}, "values": {"sites": {"Cd": {"Vzz_1e21_V_per_m2": 6.2, "asymmetry": 0.38}, "Ir": {"Vzz_1e21_V_per_m2": 36.9, "asymmetry": 0.42, "Vzz_axis": "towards a neighbouring F", "isotope": "191Ir", "quadrupole_coupling_size_MHz": 729, "highest_NQR_line_MHz": 375}, "F1": {"Vzz_1e21_V_per_m2": 15.6, "asymmetry": 0.08}, "F2": {"Vzz_1e21_V_per_m2": 17.5, "asymmetry": 0.13}, "F3": {"Vzz_1e21_V_per_m2": 15.9, "asymmetry": 0.13}, "F4": {"Vzz_1e21_V_per_m2": 19.1, "asymmetry": 0.29}, "F5": {"Vzz_1e21_V_per_m2": 15.4, "asymmetry": 0.1}, "F6": {"Vzz_1e21_V_per_m2": 20.0, "asymmetry": 0.59}}}, "ground_state": {"method": "r²SCAN", "program": "dft", "energy_above_hull_meV_per_atom": 0, "magnetic_order": "antiferromagnetic"}, "notes_on_the_results": {"notes": ["By Löwdin's projections in the DFT code, Ir's d orbitals hold 6.39 electrons, and dxy + dx²−y² − (dxz + dyz)/2 − dz² is +0.57, with z along the axis of Vzz. These counts move charge from anions to cations, so they compare only between sites with like neighbours, and to about 0.03 electron. A positive imbalance makes Vzz more positive, but uneven p orbitals, which aren't counted, often outweigh it.", "The gradient at Ir is less sure than the known error says.", "The remaining notes are on the crystal's structure and ground state.", "The crystal's relaxation moved far from the starting structure.", "Without a U, the gap in r²SCAN of a compound with moments on an open d shell can be several times too narrow.", "By the formula's charges, its Ir has four 5d electrons, and in an octahedron spin–orbit coupling usually leaves such an ion with no moment (J = 0). So the real crystal may well have no moments on Ir, and no order of them. In our tests K₂OsBr₆ and Ba₂YIrO₆ kept their moments even with the coupling, though both are really non-magnetic (Warzanowski et al., doi:10.1103/PhysRevB.108.125120, 2023; and Hammerath et al., arXiv:1707.06027, 2017)."]}, "run_times": {"this_property": ["r²SCAN single point with electric field gradients (30 atoms, 100 k-points, spin-polarised): 81 s on 16 vCPUs (Intel Xeon).", "r²SCAN single point (30 atoms, 100 k-points, spin-polarised): 2.3 min on 16 vCPUs (Intel Xeon).", "Together these used 58 vCPU-minutes."]}}